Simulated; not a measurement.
{"title": "The residual resistivity of Rh (fcc) with Mg on sites of Rh, 2.9 for each 100 of all its sites", "composition, at.%": {"Rh": 97.1, "Mg": 2.9}, "the perfect crystal": "Rh (fcc), Fm-3m (225)", "series": ["The residual resistivity of Rh (fcc) with Mg on sites of Rh", "The residual resistivity of Rh (fcc) with defects, about 3 for each 100 of all the crystal's sites", "The residual resistivity of metals with Mg on sites of the host, about 3 for each 100 of all the crystal's sites"], "method": "The Kubo–Greenwood formula, summed by our own script on the levels and velocities of plane-wave PAW DFT in VASP 6.6.1, in r²SCAN, PBEsol and LDA, all on structures that PBEsol relaxed at 400 eV on 2×2×2 k-points. Each method has one self-consistent run on each cell, on 8 other inequivalent k-points, at 400 eV, with a Gaussian smearing of 0.1 eV and the PBE PAW datasets Mg and Rh. The runs have no spin, and no moments were tried. A periodic cell conducts perfectly by itself, so each one's conductivity, as a mean over directions, was summed with an added scattering rate η of 0.1 to 0.5 eV (a Lorentzian's half width), and fitted to 1/(ρ + aη) + cη. The result is the cells' mean ρ, and the extrapolation is our own. The atoms are at rest, so it leaves out phonons, as well as grain boundaries, surfaces, spin–orbit coupling and localisation beyond the cell.", "structures found by": "Three supercells of different shapes each had 208 Rh sites. In each, 6 random Rh atoms were replaced by Mg. Each cell was shaken and relaxed on the learned potential PET-MAD, and PBEsol then relaxed its atoms and its cell. The disorder is frozen in, and wasn't annealed. We didn't calculate whether the crystal would hold so much, or would hold it in this form, so a real film may instead have other defects, clusters or a second phase.", "our tests": "We compared about 680 of our results with about 3 defects for each 100 sites, in PBEsol, with the dilute limit by another method and program, which they needn't match exactly. In hosts with ample carriers, about 530 defects with no spin gave a median of 0.99 times that limit, with four fifths between 0.78 and 1.22 times, and all between 0.3 and 2.5. Another 70 weak scatterers, whose limit is under 5 µΩ·cm, gave 0.8 to 2.3 times, and 34 that were run with spin 0.2 to 1.9. In semimetals and other hosts with few carriers, 46 gave 0.1 to 3.3 times. That leaves out the cases that we call unresolved and ten whose guests lay in another place, and no larger amount was compared. The functionals share these errors, so their spread is no bound on them.", "lab check": "This method narrowly passed its lab check on crystals. r²SCAN (or PBEsol, for three with moments) was off by a factor of 1.32 on average, where our limit for passing is 1.35, against the measured residual resistivities of 21 crystals with 2 to 26% of vacancies or solutes. It gave 0.6 to 1.3 times the measured value, but 3.5 times for one nitride whose perfect crystal is unstable. It put in the right order all ten pairs that differ only in amount, and whose measured values differ by over 20%. None had interstitials or exchanged atoms, and none was of NiAl, TiN, Ru, Mo, Rh or Ir.", "results": {"r²SCAN": {"the residual resistivity, in µΩ·cm": 9.2, "the same from each cell alone, µΩ·cm": [8.6, 9.0, 10], "the same from η of 0.2 to 0.6 eV, µΩ·cm": 9.8, "the same for the perfect crystal, which should give zero, µΩ·cm": 0.3, "states at the Fermi level, per eV and atom": 1.1, "the perfect crystal's states there": 1.1}, "PBEsol": {"the residual resistivity, in µΩ·cm": 9.4, "the same from each cell alone, µΩ·cm": [8.8, 9.3, 10.1], "the same from η of 0.2 to 0.6 eV, µΩ·cm": 10.1, "the same for the perfect crystal, which should give zero, µΩ·cm": 0.3, "states at the Fermi level, per eV and atom": 1.2, "the perfect crystal's states there": 1.2}, "LDA": {"the residual resistivity, in µΩ·cm": 9.4, "the same from each cell alone, µΩ·cm": [8.8, 9.3, 10.1], "the same from η of 0.2 to 0.6 eV, µΩ·cm": 10.1, "the same for the perfect crystal, which should give zero, µΩ·cm": 0.3, "states at the Fermi level, per eV and atom": 1.2, "the perfect crystal's states there": 1.2}}, "the methods' range, as % of their mean": 2, "the resistivity over the number of defects for each 100 of all the sites, µΩ·cm": {"r²SCAN": 3.2, "PBEsol": 3.3, "LDA": 3.3}, "each element's rough share of the states at the Fermi level within the atoms' spheres, in r²SCAN, %": {"Rh": 100, "Mg": 0}, "the relaxed cells, in PBEsol": {"density, g/cm³": 12.4, "the perfect crystal's density, g/cm³": 12.7, "swelling over the perfect crystal with as many sites, % by volume (unsure by 0.5 points or more)": 0.4, "the largest principal strain of any cell against the perfect crystal, at equal volumes, % (unsure by up to 2 points)": 0.1, "rms move of the atoms from their sites, Å": 0.02, "shortest and typical distance from an atom of the first element to the nearest of the second, Å": {"Mg–Mg": [2.75, 4.17], "Mg–Rh": [2.64, 2.66], "Rh–Rh": [2.62, 2.65]}}, "the first cell": {"vectors, Å": [[3.782, -9.448, 9.452], [3.779, -7.562, -11.344], [13.229, 5.668, 0.002]], "atoms, Å": [["Mg", 15.11, -0.01, -3.79], ["Mg", 11.35, -7.56, 7.56], ["Mg", 3.79, -1.91, -1.92], ["Mg", 11.33, 1.89, 1.89], ["Mg", 3.78, 0.06, 0.01], ["Mg", 3.78, -1.93, 1.92], ["Rh", 17.03, -3.77, -9.44], ["Rh", 17.02, -5.68, -7.54], ["Rh", 17.01, -7.56, -5.67], ["Rh", 15.12, -11.35, -3.78], ["Rh", 17.01, -9.45, -3.78], ["Rh", 18.9, -7.57, -3.78], ["Rh", 15.13, -13.2, -1.88], ["Rh", 17.01, -11.34, -1.89], ["Rh", 18.9, -9.45, -1.88], ["Rh", 11.36, -5.66, -9.47], ["Rh", 13.21, -3.76, -9.45], ["Rh", 15.12, -1.91, -9.45], ["Rh", 9.47, -9.46, -7.54], ["Rh", 11.35, -7.56, -7.55], ["Rh", 13.22, -5.67, -7.54], ["Rh", 15.12, -3.78, -7.56], ["Rh", 9.45, -11.34, -5.67], ["Rh", 11.35, -9.45, -5.66], ["Rh", 13.23, -7.56, -5.67], ["Rh", 15.12, -5.67, -5.68], ["Rh", 17.0, -3.79, -5.66], ["Rh", 9.45, -13.23, -3.78], ["Rh", 11.33, -11.33, -3.78], ["Rh", 13.22, -9.45, -3.78], ["Rh", 15.12, -7.56, -3.78], ["Rh", 17.01, -5.67, -3.78], ["Rh", 9.43, -15.09, -1.89], ["Rh", 11.34, -13.24, -1.89], ["Rh", 13.23, -11.34, -1.89], ["Rh", 15.12, -9.45, -1.89], ["Rh", 17.01, -7.56, -1.89], ["Rh", 15.11, -11.32, 0.01], ["Rh", 17.01, -9.45, 0.0], ["Rh", 18.9, -7.56, 0.01], ["Rh", 5.64, -7.55, -9.44], ["Rh", 7.55, -5.66, -9.42], ["Rh", 9.45, -3.78, -9.45], ["Rh", 5.65, -9.45, -7.54], ["Rh", 7.57, -7.55, -7.55], ["Rh", 9.46, -5.67, -7.56], ["Rh", 11.34, -3.78, -7.56], ["Rh", 13.23, -1.89, -7.56], ["Rh", 15.11, 0.0, -7.55], ["Rh", 5.68, -11.35, -5.66], ["Rh", 7.56, -9.45, -5.69], ["Rh", 9.45, -7.56, -5.67], ["Rh", 11.33, -5.67, -5.66], ["Rh", 13.23, -3.78, -5.67], ["Rh", 15.12, -1.9, -5.68], ["Rh", 7.55, -11.34, -3.79], ["Rh", 9.45, -9.46, -3.78], ["Rh", 11.34, -7.56, -3.77], ["Rh", 13.23, -5.67, -3.78], ["Rh", 15.12, -3.77, -3.78], ["Rh", 7.55, -13.21, -1.89], ["Rh", 9.45, -11.34, -1.89], ["Rh", 11.34, -9.45, -1.88], ["Rh", 13.23, -7.56, -1.89], ["Rh", 15.12, -5.67, -1.89], ["Rh", 17.01, -3.78, -1.89], ["Rh", 7.55, -15.11, 0.0], ["Rh", 9.45, -13.22, 0.0], ["Rh", 11.34, -11.34, 0.0], ["Rh", 13.23, -9.45, 0.0], ["Rh", 15.12, -7.56, 0.0], ["Rh", 17.01, -5.67, 0.0], ["Rh", 13.23, -11.34, 1.89], ["Rh", 15.11, -9.45, 1.88], ["Rh", 17.0, -7.56, 1.89], ["Rh", 3.77, -7.56, -7.54], ["Rh", 5.68, -5.67, -7.57], ["Rh", 7.56, -3.77, -7.55], ["Rh", 5.67, -7.57, -5.67], ["Rh", 7.56, -5.66, -5.66], ["Rh", 9.45, -3.78, -5.67], ["Rh", 11.34, -1.89, -5.67], ["Rh", 13.21, 0.0, -5.68], ["Rh", 5.68, -9.46, -3.78], ["Rh", 7.56, -7.57, -3.79], ["Rh", 9.46, -5.67, -3.78], ["Rh", 11.33, -3.79, -3.78], ["Rh", 13.22, -1.91, -3.78], ["Rh", 5.67, -11.35, -1.89], ["Rh", 7.56, -9.45, -1.89], ["Rh", 9.45, -7.56, -1.89], ["Rh", 11.34, -5.67, -1.89], ["Rh", 13.23, -3.78, -1.89], ["Rh", 15.12, -1.91, -1.87], ["Rh", 7.56, -11.34, 0.0], ["Rh", 9.45, -9.45, 0.0], ["Rh", 11.34, -7.56, 0.0], ["Rh", 13.23, -5.67, 0.0], ["Rh", 15.12, -3.79, 0.01], ["Rh", 7.56, -13.23, 1.89], ["Rh", 9.44, -11.34, 1.89], ["Rh", 11.34, -9.44, 1.89], ["Rh", 13.23, -7.56, 1.89], ["Rh", 15.12, -5.67, 1.89], ["Rh", 17.01, -3.77, 1.89], ["Rh", 13.23, -9.45, 3.79], ["Rh", 15.13, -7.56, 3.77], ["Rh", 17.0, -5.67, 3.77], ["Rh", 3.8, -5.68, -5.7], ["Rh", 5.66, -3.78, -5.67], ["Rh", 7.57, -1.9, -5.7], ["Rh", 3.8, -7.57, -3.77], ["Rh", 5.66, -5.67, -3.79], ["Rh", 7.56, -3.79, -3.79], ["Rh", 9.45, -1.89, -3.78], ["Rh", 11.35, -0.01, -3.78], ["Rh", 13.21, 1.9, -3.78], ["Rh", 5.68, -7.56, -1.89], ["Rh", 7.57, -5.69, -1.89], ["Rh", 9.45, -3.78, -1.89], ["Rh", 11.35, -1.91, -1.9], ["Rh", 13.2, -0.01, -1.88], ["Rh", 5.67, -9.45, 0.0], ["Rh", 7.57, -7.57, 0.0], ["Rh", 9.45, -5.67, 0.0], ["Rh", 11.34, -3.78, 0.0], ["Rh", 13.23, -1.9, 0.0], ["Rh", 15.11, -0.01, -0.01], ["Rh", 5.67, -11.33, 1.88], ["Rh", 7.56, -9.45, 1.89], ["Rh", 9.45, -7.55, 1.89], ["Rh", 11.34, -5.67, 1.89], ["Rh", 13.23, -3.78, 1.89], ["Rh", 15.13, -1.9, 1.89], ["Rh", 7.56, -11.34, 3.79], ["Rh", 9.45, -9.44, 3.78], ["Rh", 11.34, -7.56, 3.79], ["Rh", 13.23, -5.67, 3.78], ["Rh", 15.12, -3.78, 3.79], ["Rh", 13.25, -7.56, 5.66], ["Rh", 15.12, -5.65, 5.68], ["Rh", 17.01, -3.78, 5.66], ["Rh", 5.67, -13.21, 3.76], ["Rh", 3.79, -3.79, -3.8], ["Rh", 5.7, -1.89, -3.81], ["Rh", 7.56, -0.02, -3.82], ["Rh", 3.8, -5.67, -1.88], ["Rh", 5.69, -3.8, -1.89], ["Rh", 7.55, -1.87, -1.9], ["Rh", 9.47, -0.02, -1.89], ["Rh", 11.32, 1.89, -1.88], ["Rh", 13.24, 3.77, -1.9], ["Rh", 3.78, -7.56, 0.0], ["Rh", 5.68, -5.67, 0.01], ["Rh", 7.57, -3.79, 0.0], ["Rh", 9.44, -1.89, 0.0], ["Rh", 11.33, -0.02, 0.0], ["Rh", 13.23, 1.88, -0.01], ["Rh", 5.68, -7.56, 1.89], ["Rh", 7.57, -5.69, 1.89], ["Rh", 9.45, -3.78, 1.89], ["Rh", 11.34, -1.88, 1.9], ["Rh", 13.23, -0.03, 1.89], ["Rh", 5.67, -9.45, 3.78], ["Rh", 7.55, -7.55, 3.76], ["Rh", 9.46, -5.66, 3.78], ["Rh", 11.34, -3.77, 3.77], ["Rh", 13.23, -1.89, 3.78], ["Rh", 15.12, -0.01, 3.79], ["Rh", 5.65, -11.36, 5.65], ["Rh", 7.56, -9.43, 5.66], ["Rh", 9.44, -7.55, 5.65], ["Rh", 11.34, -5.65, 5.66], ["Rh", 13.24, -3.78, 5.67], ["Rh", 15.11, -1.89, 5.67], ["Rh", 13.24, -5.64, 7.56], ["Rh", 15.13, -3.75, 7.56], ["Rh", 1.88, -3.79, -1.88], ["Rh", 5.69, 0.0, -1.91], ["Rh", 3.78, -3.82, 0.0], ["Rh", 5.73, -1.9, 0.01], ["Rh", 7.54, -0.01, 0.02], ["Rh", 9.45, 1.89, 0.0], ["Rh", 11.35, 3.8, -0.02], ["Rh", 3.78, -5.66, 1.89], ["Rh", 5.69, -3.8, 1.89], ["Rh", 7.54, -1.91, 1.91], ["Rh", 9.44, -0.02, 1.89], ["Rh", 3.78, -7.55, 3.78], ["Rh", 5.67, -5.67, 3.78], ["Rh", 7.56, -3.79, 3.79], ["Rh", 9.44, -1.89, 3.78], ["Rh", 11.34, -0.02, 3.8], ["Rh", 5.67, -7.56, 5.67], ["Rh", 7.56, -5.66, 5.66], ["Rh", 9.45, -3.78, 5.67], ["Rh", 11.34, -1.9, 5.68], ["Rh", 5.63, -9.43, 7.54], ["Rh", 7.58, -7.55, 7.54], ["Rh", 9.43, -5.65, 7.56], ["Rh", 1.84, -1.89, 0.0], ["Rh", 5.68, 1.92, 0.02], ["Rh", 1.85, -3.8, 1.89], ["Rh", 5.71, 0.02, 1.91], ["Rh", 3.77, -3.81, 3.8], ["Rh", 3.78, -5.68, 5.68], ["Rh", 3.77, -7.54, 7.56], ["Rh", 3.8, -7.55, -11.34]]}, "run_times": ["relaxations with the learned potential PET-MAD, and not DFT, 4 runs (208 atoms): 26 to 39 s each on 4 vCPUs (AMD EPYC, Intel Xeon).", "PBEsol relaxation, in VASP, 4 runs (208 atoms): 1,520 to 3,587 s each on 32 vCPUs (AMD EPYC, Intel Xeon).", "r²SCAN single point with optical matrix elements, in VASP, 6 runs (208 atoms): 2,583 to 7,438 s each on 32 vCPUs (AMD EPYC, Intel Xeon).", "PBEsol single point with optical matrix elements, in VASP, 6 runs (208 atoms): 1,540 to 5,860 s each on 32 vCPUs (AMD EPYC, Intel Xeon).", "LDA single point with optical matrix elements, in VASP, 6 runs (208 atoms): 1,987 to 5,434 s each on 32 vCPUs (AMD EPYC, Intel Xeon)."]}